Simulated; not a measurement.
{"formula": "Ca3Bi2Sb", "space_group": "P6_3/mcm", "property": "Mössbauer parameters", "of": {"nucleus": "121Sb"}, "method": {"name": "r²SCAN+rVV10", "program": "dft", "known_error": "In our tests its isomer shifts missed 16 measured ones by 0.5 mm/s on average, and its quadrupole couplings missed 83 measured ones of various elements, three of them Sb's, by 10% in the median."}, "notes": ["The parameters are for atoms at rest. Velocities are for the γ ray of 37.13 keV. The coupling is eQVzz, for the ground level's tabulated quadrupole moment Q of −543 mb (Stone, IAEA, INDC(NDS)-0833, 2021).", "The isomer shift is against InSb, from the density at the nucleus by a straight line that is fitted to the measured shifts of 16 sites. In our tests that line put InSb itself at +0.47 mm/s, and not at zero. How well it ranks similar crystals hasn't been tested.", "Spin–orbit coupling is left out, which can move the gradients at and beside Bi and Sb. In our tests it moved some heavy elements' by next to nothing, and Bi's in Bi₂Se₃ by over half."], "caution": "Some of these results are doubtful; see the notes after them.", "structure": {"cell": {"a": 8.415, "c": 6.558}, "sites": [["Ca", "6g", 0.3277, 0, 0.25], ["Bi", "4d", "1/3", "2/3", 0], ["Sb", "2b", 0, 0, 0]], "relaxed_in": "r²SCAN+rVV10", "starting_structure": "a calculated one, made by putting other elements into a structure from the Materials Project or the Crystallography Open Database and relaxing it with the learned potential PET-OMat"}, "values": {"sites": {"Sb": {"isomer_shift_mm_per_s": 0.19, "quadrupole_coupling_mm_per_s": -20.33, "Vzz_1e21_V_per_m2": 46.4, "asymmetry": 0, "Vzz_axis": "along c (towards a neighbouring Sb)"}}}, "ground_state": {"method": "r²SCAN+rVV10", "program": "dft", "energy_above_hull_meV_per_atom": 11, "magnetic_order": "none"}, "notes_on_the_results": {"notes": ["At Sb, a coarser mesh of k-points changes the quadrupole coupling by 1.24 mm/s.", "By Löwdin's projections, Sb's valence shell holds 1.64 s and 3.99 p electrons, of which the p orbital along the axis of Vzz holds 1.00 electrons, and the two across it 1.49 each on average. These counts move charge from anions to cations, so they compare only between sites with like neighbours, and to about 0.03 electron. In our tests such counts followed large changes of a gradient, but not always those of about 10%. In a few test crystals an s electron was worth about −19 mm/s of shift, and a p electron +1."]}, "run_times": {"this_property": ["r²SCAN+rVV10 single point with electric field gradients, 2 runs (12 atoms): 10 s (288 k-points) and 14 s (640 k-points) on 16 vCPUs (AMD EPYC).", "r²SCAN+rVV10 single point (12 atoms, 288 k-points): 16 s on 16 vCPUs (AMD EPYC).", "Together these used 11 vCPU-minutes."]}}